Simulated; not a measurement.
{"formula": "LaGaPoO6", "space_group": "P-31c", "property": "spin–orbit splittings at the band edges", "method": {"name": "r²SCAN with spin–orbit coupling", "program": "dft", "known_error": "In our tests on 11 semiconductors with no atom heavier than tellurium, r²SCAN's split-off energies were typically 5% under the measured ones (in Carrier and Wei, arXiv:cond-mat/0403409), while its gaps are usually too narrow, and its spin splittings have had only one test against measurement (Sakano et al., arXiv:1205.3005)."}, "notes": ["The bands, and so the gap, were made self-consistent with spin–orbit coupling, with no atom moved.", "The crystal has an inversion, which with time reversal keeps every level twofold, so no band's spins are split.", "Coordinates of k are in the reciprocal axes of the conventional cell.", "The remaining notes are on the crystal's structure and ground state.", "Nearly all the compounds of Po from which the hull is built are copies of like elements' compounds, so a missing competing phase is likelier than usual."], "caution": "The crystal's structure or ground state is in some doubt; see the notes after the results.", "structure": {"cell": {"a": 5.277, "c": 10.53}, "sites": [["La", "2b", 0, 0, 0], ["Ga", "2c", "1/3", "2/3", 0.25], ["Po", "2d", "2/3", "1/3", 0.25], ["O", "12i", 0.0072, 0.3729, 0.1429]], "relaxed_in": "r²SCAN", "starting_structure": "a guess, made by putting other elements into another crystal's structure, with its cell estimated from like compounds, by learned potentials and a fit to DFT's volumes"}, "values": {"r²SCAN_gap_without_the_coupling_eV": 2.39, "r²SCAN_gap_with_the_coupling_eV": 2.42, "valence_top_at": "near k = (0.15, 0.15, 0.19)", "conduction_bottom_at": "Γ", "valence_spin_splitting_meV": 0, "valence_spin_splitting_coefficient_α_eV_Å": 0, "conduction_spin_splitting_meV": 0, "conduction_spin_splitting_coefficient_α_eV_Å": 0}, "ground_state": {"method": "r²SCAN", "program": "dft", "energy_above_hull_meV_per_atom": 32, "magnetic_order": "none"}, "notes_on_the_results": {"notes": ["Without the coupling, neither edge is a threefold level that lies clear of the other bands, so no split-off energy is given.", "The remaining notes are on the crystal's structure and ground state.", "Spin–orbit coupling narrows the gap in r²SCAN little, if at all. In our tests on such compounds of Pb, Bi or Po, that gap was typically 20 to 30% narrower than HSE06's, which may itself be too wide."]}, "run_times": {"this_property": ["r²SCAN+SOC single point with band energies (18 atoms, 48 k-points, with a search for the band edges over many further k-points): 5.0 min on 16 vCPUs (Intel Xeon)."]}}